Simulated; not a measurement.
{"formula": "CsNa8B21O36", "space_group": "I-4", "property": "point defect", "of": {"defect": "Cs on Na's site", "site": ["Na", "8g", 0.1734, 0.2119, 0.262]}, "method": {"name": "HSE06 supercell at one k-point, with the atoms held where r²SCAN left them after a search in PBEsol, and corrected for its size", "program": "VASP 6.6.1, with our DFT code for the band gap and the permittivities, and pydefect 0.10.1 for the correction"}, "notes": ["An electron that might trap itself beside it wasn't sought.", "The remaining notes are on the crystal's structure and ground state.", "The gap in r²SCAN is typically 20 to 30% too narrow, by our tests."], "caution": "Some of these results are doubtful; see the notes after them.", "structure": {"cell": {"a": 15.045, "c": 6.599}, "sites": [["Cs", "2a", 0, 0, 0], ["Na", "8g", 0.1025, 0.3925, 0.9528], ["Na", "8g", 0.1734, 0.2119, 0.262], ["B", "2c", 0, 0.5, 0.25], ["B", "8g", 0.0177, 0.7851, 0.4811], ["B", "8g", 0.0463, 0.7374, 0.8413], ["B", "8g", 0.0878, 0.6135, 0.0722], ["B", "8g", 0.1044, 0.2131, 0.7226], ["B", "8g", 0.1182, 0.7688, 0.1728], ["O", "8g", 0.0258, 0.4225, 0.3735], ["O", "8g", 0.0414, 0.8021, 0.2892], ["O", "8g", 0.0501, 0.2436, 0.8709], ["O", "8g", 0.0559, 0.6407, 0.8878], ["O", "8g", 0.0708, 0.1952, 0.5305], ["O", "8g", 0.0722, 0.7503, 0.626], ["O", "8g", 0.1034, 0.7909, 0.9629], ["O", "8g", 0.1286, 0.6708, 0.2031], ["O", "8g", 0.193, 0.2024, 0.7541]], "relaxed_in": "r²SCAN", "starting_structure": "a calculated one from the Open Quantum Materials Database"}, "values": {"stable_charges": null, "transition_levels": null}, "ground_state": {"method": "r²SCAN", "program": "our DFT code", "energy_above_hull_meV_per_atom": 0, "magnetic_order": "none"}, "notes_on_the_results": {"notes": ["Charges from +2 to −2 were calculated, in a supercell of 132 atoms whose images lie 11.1 Å apart. There, at one mean-value k-point, away from Γ, VASP relaxed 17 defect structures with PBEsol, and then, with r²SCAN, the best at each charge that the defect held. A relaxation stops, often at its first step in the second functional, once it is predicted to gain under 4 meV more in the first or 8 meV in the second, and that gain is counted. One that runs out of steps may have up to 50 meV left. The size correction (after Kumagai and Oba) uses a static permittivity of 7.7 to 8.4 by axis. Of two sites it is on the one that is lowest at a charge of 0, by 0.78 eV in PBEsol. Its other charges were started only there, and on another site its levels may differ.", "VASP then ran HSE06 on two of the defect's structures and on the perfect cell, with the atoms held. Those are the states that were stable in r²SCAN or might become so, and the hybrid hasn't tested any other charge. The valence-band top is the perfect cell's highest level, moved by r²SCAN's step from its k-point to the true top, and the gap of 6.6 eV is HSE06's by our DFT code.", "Its levels in HSE06 aren't settled, since the study in r²SCAN, with self-interaction taken out, traps a hole on it, and the hybrid binds it less than that study does, and by under 0.6 eV if at all, on a structure from that study.", "Counting from the valence-band top, the study from r²SCAN's energies, in the same gap, has (+1/0) at 1.56 eV. That study's energy at a charge of +1 isn't plain r²SCAN's, whose self-interaction tends to spread a carrier. The trapped hole's energy is taken from its orbital, as calculated in the same structure without that carrier. Not all of that study's levels are settled.", "These further numbers aren't settled. By HSE06's own states, at +1 and 0, (+1/0) lies 0.46 eV above the valence-band top."], "on_the_method": {"known_error": "This sort of defect wasn't checked systematically, but donors' levels deeper than 0.1 eV were 0.3 eV from measured ones on average, and anion vacancies' 0.5 eV."}}, "run_times": {"this_property": ["Our DFT code, r²SCAN single point (66 atoms, 24 k-points): 8 s on 16 vCPUs (AMD EPYC).", "Our DFT code, HSE06 single point (66 atoms, 3×3×3 k-mesh): 4.5 min on 32 vCPUs (Intel Xeon).", "Our DFT code, r²SCAN single point with band energies (66 atoms, 24 k-points, bands at 4 k-points): 14 s on 16 vCPUs (AMD EPYC).", "Our DFT code, r²SCAN DFPT Γ-point phonons, permittivity and Born charges with their ground state (66 atoms, 24 k-points): 1.9 h on 16 vCPUs (AMD EPYC).", "pydefect, finite-size charge corrections, 23 runs: 2 to 5 s each on 4 vCPUs, summing to 71 s.", "Its runs, timed or not, include those on the perfect crystal, and the semilocal search for the defect's structures."]}}